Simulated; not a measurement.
{"formula": "C12H9Cl4NO2", "space_group": "P-1", "property": "refractive index and optical absorption", "method": {"name": "r²SCAN+rVV10 by independent particles, moved to HSE06's gap, without excitons, local fields, phonons or spin–orbit coupling", "program": "dft", "known_error": "In our tests on three crystals of molecules or rare-gas atoms the refractive index was 6 to 9% too high, partly because their relaxed cells are denser than the measured ones."}, "notes": ["Local fields, which are strong in a molecule or a molecular ion, would lower the index most along its bonds, and can halve the birefringence, though they hardly changed a carbonate's.", "The onsets rest on HSE06's gap, which is too narrow in such crystals, and leave out excitons, which lower a real edge and so take back much of that error, or reverse it. In our two tests, that gap lay 0.3 and 0.4 eV above the measured edge of absorption.", "The remaining notes are on the crystal's structure and ground state.", "In a crystal of molecules, the gap in r²SCAN+rVV10 was typically 35 to 45% narrower than by G₀W₀ in our tests."], "values": {"refractive_index_at_long_wavelengths": 1.83, "electronic_permittivity": 3.34, "refractive_index_at_589_nm": 1.89, "refractive_index_at_589_nm_by_polarisation": {"at 50° from a": 1.56, "at 34° from c": 2.0, "at 36° from b": 2.07}, "birefringence_at_long_wavelengths": 0.445, "birefringence_at_589_nm": 0.513, "abbe_number": 16, "onset_of_direct_absorption_at_1_per_μm_eV": 3.62, "onset_above_band_gap_eV": 0.1, "onset_of_direct_absorption_at_10_per_μm_eV": 3.81, "direct_absorption_at_589_nm_per_μm": 0, "efficiency_of_an_ideal_solar_cell_0.5_μm_thick_by_direct_absorption_percent": 0.7}, "structure": {"cell": {"a": 5.156, "b": 11.039, "c": 12.09, "alpha": 103.53, "beta": 99.73, "gamma": 102.51}, "sites": [["C", "2i", 0.0262, 0.1832, 0.45], ["C", "2i", 0.0333, 0.5995, 0.8739], ["C", "2i", 0.0435, 0.1316, 0.9035], ["C", "2i", 0.0562, 0.6967, 0.9733], ["C", "2i", 0.0501, 0.8393, 0.3535], ["C", "2i", 0.105, 0.2171, 0.0251], ["C", "2i", 0.1623, 0.4113, 0.2268], ["C", "2i", 0.1766, 0.8688, 0.4833], ["C", "2i", 0.2336, 0.7291, 0.0927], ["C", "2i", 0.2618, 0.8814, 0.2861], ["C", "2i", 0.2894, 0.2223, 0.1243], ["C", "2i", 0.3184, 0.3218, 0.2262], ["H", "2i", 0.0451, 0.2645, 0.6833], ["H", "2i", 0.0637, 0.8434, 0.6438], ["H", "2i", 0.1002, 0.2887, 0.482], ["H", "2i", 0.1117, 0.1122, 0.6595], ["H", "2i", 0.2047, 0.1452, 0.4616], ["H", "2i", 0.261, 0.9733, 0.5212], ["H", "2i", 0.3305, 0.9867, 0.307], ["H", "2i", 0.3504, 0.8268, 0.4938], ["H", "2i", 0.439, 0.8447, 0.3066], ["O", "2i", 0.1422, 0.0457, 0.8635], ["O", "2i", 0.41, 0.6813, 0.1278], ["N", "2i", 0.157, 0.8296, 0.1606], ["Cl", "2i", 0.2178, 0.5364, 0.3495], ["Cl", "2i", 0.2338, 0.4945, 0.8734], ["Cl", "2i", 0.44, 0.6617, 0.6518], ["Cl", "2i", 0.4853, 0.1156, 0.1236]], "relaxed_in": "r²SCAN+rVV10", "starting_structure": "a measured one from the Crystallography Open Database"}, "ground_state": {"method": "r²SCAN+rVV10", "program": "dft", "energy_above_hull_meV_per_atom": 252, "magnetic_order": "none"}, "notes_on_the_results": {"notes": ["Every transition is moved up by 0.79 eV, which makes the least direct gap 3.60 eV, as in HSE06. The band gap in HSE06 is 3.52 eV, and without phonons nothing is absorbed between the two.", "The transition across r²SCAN+rVV10's least direct gap, at Γ, is forbidden or nearly so: its Kane energy 2|p|²/m is under 0.01 eV. The first transition at that point whose mean Kane energy is 1 eV or more lies 0.97 eV higher.", "Some polarisation reaches 1 per μm at 3.60 eV, and at 3.87 eV all of them do, a spread of 0.27 eV. The first polarisation lies at 28° from b and the last at 35° from a, 85° apart.", "Up to 11 eV, the mean ε₂, smoothed by 0.1 eV, has peaks of 3.1 at 3.9 eV, 5.6 at 5.0 eV, 1.7 at 6.6 eV and 1.5 at 8.2 eV."]}, "run_times": {"this_property": ["HSE06 single point with band energies (56 atoms, 20 k-points, bands at 6 k-points): 57 s on 32 vCPUs (Intel Xeon).", "r²SCAN+rVV10 single point with independent-particle optics (56 atoms, 30 k-points, 248 bands, k·p interpolation between the k-points): 86 s on 16 vCPUs (Intel Xeon).", "r²SCAN+rVV10 single point with independent-particle optics (56 atoms, 30 k-points, 1 k-point for the optics, 82 empty bands): 26 s on 16 vCPUs (AMD EPYC).", "Together these used 60 vCPU-minutes."]}}